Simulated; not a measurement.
{"material": "amorphous SiO₂/largely crystalline HfO₂ with an oxide layer of 50% Mg and 50% U", "family": "dipole layers between amorphous silica and largely crystalline hafnia", "design": {"dopant": "U", "codopant": "Mg", "share": 50}, "added_cations_1e14_per_cm2": {"Mg": 3.63, "U": 3.63}, "method": "Learned potentials made this structure. NEP89 quenched the two films, and PET-MAD relaxed them, and then, with every mass set to 25 u, melted the middle of the stack at 5000 K, held it at 3200 K for 4.5 ps, cooled it to 1400 K in 9 ps and then to 100 K, and relaxed it. r²SCAN at 500 eV (PAW, Γ point, dipole correction) then relaxed it for up to 12 steps, towards 0.12 eV/Å. Atoms tagged 0 stayed where the potentials put them, and those tagged 2 moved as one body. The undoped stacks' and crystalline oxides' values were calculated beforehand in the DFT code, with the same PAW files. A threshold shift is the vacuum step of a blank, which is the same stack with a layer of HfO₂, less this stack's.", "check_against_measurements": "This method missed its check: for six elements, differences between mean shifts were 0.32 V off, where 0.25 was allowed and predicting no change gives 0.44. That supports a large change's direction, and not its size. The other quantities are unchecked. No measured shift was compared for U.", "limits": "There is no silicon channel, gate metal or fixed charge, and the layer was put at the interface by hand. The potentials have no explicit long-range electrostatics. PET-MAD's energies favour large dipoles more than r²SCAN's do, so it probably exaggerates differences between layers. The slab's free faces can set its gap. The melt's height is fixed by an assumed volume for each oxide, which the added thickness mostly repeats.", "note": "This is one small glass. Its step scatters from glass to glass by 0.6 to 1.2 V, depending on the layer, so only the mean of many is a prediction. A state's shares are as the DFT code divides it among the atoms, and another division would give other shares.", "zero_of_the_shifts": "The blank only adds HfO₂ to HfO₂, which should shift nothing, yet its vacuum step lies 0.26 ± 0.05 V from that of the stack with no layer, for an unknown cause. So the zero of these shifts is unsure by about that much, and those from the blank were mostly more negative than the measured ones.", "threshold_shift_of_all_cells_V": {"mean": -0.366, "standard_error": 0.068, "cells": 126, "mean_from_the_stack_with_no_layer": -0.092}, "r2SCAN": {"vacuum_step_hafnia_less_silica_eV": -1.372, "slab_gap_eV": 1.645, "highest_filled_state_shares": {"Si": 0.01, "O": 0.95, "Hf": 0.03, "U": 0.0, "Mg": 0.01}, "lowest_empty_state_shares": {"Si": 0.0, "O": 0.13, "Hf": 0.01, "U": 0.86, "Mg": 0.0}, "threshold_shift_V": -0.72, "largest_force_left_eV_per_angstrom": 0.116, "dopants": {"Mg": {"effective_coordination_number": 4.17, "oxygen_bond_angstrom": 2.01, "share_of_its_oxygens_on_Si": 0.33, "share_of_its_oxygens_on_Hf": 0.78}, "U": {"effective_coordination_number": 4.64, "oxygen_bond_angstrom": 2.022, "share_of_its_oxygens_on_Si": 0.06, "share_of_its_oxygens_on_Hf": 0.72}}, "Si_O_Si_bridges": 43, "oxygens_on_one_Si": 10, "O_O_bonds": 0}, "structure_from_the_learned_potentials": {"cell_angstrom": [10.5, 10.5, 29.0], "elements": "Si O Si Si Si O O O O Si O O Si O O O O O Si O O Si O O Si Si O Si O Si O O O O Si O O Si O Si O O O Si Si O Si Si Si O Si O O O Si O O O O O O O O Si O O O O O Si O O O Hf Hf Hf Hf Hf Hf O Hf O Hf O O O O O Hf Hf O O O O Hf O O O Hf O O O O O Hf O O O O Hf Hf Hf Hf O O O O O O O O Hf O Hf O O O Hf O O O O Hf O O O O Hf O Hf O O Hf O O U O O Mg O O O O U O O O U O O O Mg Mg O O U O Mg", "tags": "111101100011101111100011001001100010010001111001001111000110010000110111121221211111212122211222211112121211212212112211112112211122112222221222111111111111111111111111", "positions_angstrom": [[9.268, 8.334, 11.766], [9.742, 9.896, 11.762], [5.529, 8.845, 10.812], [2.263, 7.22, 9.242], [8.864, 7.868, 6.185], [0.098, 1.96, 11.473], [1.35, 6.014, 9.846], [5.533, 2.681, 6.522], [7.373, 4.471, 5.882], [2.384, 2.802, 8.738], [0.12, 3.526, 18.302], [9.23, 3.95, 10.181], [4.979, 3.545, 10.896], [10.433, 10.126, 8.413], [4.741, 10.121, 10.26], [8.85, 1.044, 9.753], [8.655, 8.186, 10.276], [3.064, 1.516, 9.452], [7.704, 7.487, 9.193], [9.747, 3.645, 5.234], [7.304, 3.575, 8.327], [9.928, 2.061, 5.614], [6.506, 9.189, 12.039], [8.434, 7.923, 13.094], [4.35, 5.27, 8.642], [6.373, 3.944, 7.033], [2.39, 8.284, 10.457], [0.784, 9.171, 7.401], [3.167, 4.187, 8.523], [0.98, 6.061, 11.414], [0.733, 4.493, 11.825], [6.188, 0.344, 5.504], [8.029, 0.079, 7.349], [1.421, 7.861, 8.087], [0.138, 3.374, 10.725], [2.064, 2.247, 7.275], [4.922, 0.519, 7.856], [5.595, 4.409, 13.586], [10.311, 8.581, 6.264], [8.949, 4.845, 6.015], [3.718, 6.763, 8.722], [4.169, 8.494, 14.628], [8.338, 1.481, 12.505], [8.489, 4.544, 8.876], [4.587, 0.98, 9.398], [1.906, 10.106, 6.718], [2.13, 1.106, 6.141], [9.336, 0.93, 11.353], [5.07, 1.144, 6.356], [5.334, 5.141, 7.374], [2.901, 7.937, 11.951], [4.524, 7.911, 11.785], [5.446, 2.202, 10.038], [7.796, 5.901, 9.387], [7.746, 10.481, 5.743], [3.649, 1.097, 5.558], [9.071, 6.394, 5.51], [5.181, 4.883, 9.956], [10.491, 6.418, 18.311], [9.815, 1.931, 7.243], [0.899, 1.515, 5.143], [3.461, 3.488, 11.37], [9.45, 4.824, 7.572], [9.256, 0.728, 8.182], [8.181, 7.773, 7.67], [7.981, 8.925, 5.304], [3.141, 0.464, 14.496], [5.997, 3.841, 12.122], [8.751, 1.072, 5.026], [2.785, 9.399, 14.499], [6.21, 8.03, 9.587], [1.016, 3.207, 9.426], [1.848, 1.12, 20.139], [7.076, 9.206, 23.545], [5.302, 7.728, 18.689], [8.826, 6.622, 22.446], [5.324, 1.37, 22.443], [1.657, 2.288, 18.395], [5.324, 6.619, 22.447], [6.628, 3.622, 14.617], [7.1, 5.081, 19.788], [8.805, 6.364, 20.301], [0.093, 10.171, 19.886], [5.232, 3.866, 19.998], [1.823, 0.001, 23.914], [3.564, 8.701, 18.374], [0.079, 5.213, 21.966], [9.01, 0.879, 15.86], [0.076, 9.209, 23.545], [1.824, 6.62, 22.45], [0.072, 10.462, 21.961], [0.225, 6.541, 14.706], [1.847, 3.837, 20.079], [3.573, 10.458, 21.959], [0.076, 3.956, 23.547], [7.076, 2.483, 22.155], [1.823, 2.807, 23.971], [5.415, 1.328, 13.161], [5.9, 7.981, 13.792], [5.328, 6.404, 20.303], [1.871, 6.332, 20.222], [8.826, 8.057, 23.972], [3.472, 3.425, 18.072], [5.324, 10.499, 23.916], [7.098, 10.312, 19.864], [0.076, 7.739, 22.155], [5.479, 1.158, 20.27], [10.473, 7.219, 11.784], [8.823, 10.499, 23.92], [3.519, 10.091, 19.87], [8.826, 1.371, 22.445], [3.576, 9.206, 23.544], [8.931, 7.662, 18.371], [1.825, 8.06, 23.974], [1.802, 9.096, 20.236], [4.116, 3.793, 14.113], [7.077, 10.456, 21.96], [3.574, 7.732, 22.158], [5.359, 9.08, 20.193], [6.667, 9.159, 18.009], [6.659, 3.673, 18.036], [0.272, 10.399, 16.563], [0.075, 2.49, 22.152], [7.38, 10.312, 16.431], [7.104, 6.955, 15.204], [7.076, 7.733, 22.156], [8.822, 5.248, 23.917], [4.522, 1.792, 14.679], [8.681, 3.897, 19.883], [8.81, 1.033, 20.403], [5.325, 2.807, 23.97], [3.571, 5.206, 21.964], [10.461, 4.978, 19.749], [3.841, 6.192, 18.218], [7.073, 5.207, 21.962], [3.574, 2.484, 22.156], [5.323, 5.248, 23.919], [3.574, 3.955, 23.547], [8.827, 2.807, 23.973], [1.822, 1.372, 22.442], [8.688, 4.972, 13.471], [5.325, 8.058, 23.97], [7.075, 3.954, 23.545], [1.825, 5.25, 23.926], [0.009, 2.967, 14.315], [3.484, 4.981, 19.743], [5.738, 1.307, 16.235], [8.831, 8.661, 16.522], [1.78, 7.732, 18.699], [6.742, 9.664, 14.675], [8.883, 4.656, 15.918], [1.52, 9.212, 15.482], [7.136, 6.553, 18.335], [8.95, 6.628, 14.911], [2.29, 8.968, 12.976], [8.791, 9.054, 19.801], [10.373, 0.961, 18.365], [5.354, 2.289, 18.265], [5.487, 6.002, 13.533], [7.329, 1.111, 18.265], [2.38, 6.367, 12.27], [6.945, 0.291, 13.031], [2.659, 4.297, 12.844], [1.632, 1.326, 16.664], [0.338, 9.014, 18.12], [8.716, 3.221, 14.487], [3.914, 0.952, 18.308], [8.96, 2.295, 18.79]]}, "structure_after_r2SCAN": {"cell_angstrom": [10.5, 10.5, 29.0], "elements": "Si O Si Si Si O O O O Si O O Si O O O O O Si O O Si O O Si Si O Si O Si O O O O Si O O Si O Si O O O Si Si O Si Si Si O Si O O O Si O O O O O O O O Si O O O O O Si O O O Hf Hf Hf Hf Hf Hf O Hf O Hf O O O O O Hf Hf O O O O Hf O O O Hf O O O O O Hf O O O O Hf Hf Hf Hf O O O O O O O O Hf O Hf O O O Hf O O O O Hf O O O O Hf O Hf O O Hf O O U O O Mg O O O O U O O O U O O O Mg Mg O O U O Mg", "tags": "111101100011101111100011001001100010010001111001001111000110010000110111121221211111212122211222211112121211212212112211112112211122112222221222111111111111111111111111", "positions_angstrom": [[9.332, 8.316, 11.742], [9.765, 9.892, 11.771], [5.583, 8.867, 10.79], [2.273, 7.234, 9.247], [8.864, 7.868, 6.185], [0.189, 1.944, 11.417], [1.367, 6.03, 9.858], [5.533, 2.681, 6.522], [7.373, 4.471, 5.882], [2.384, 2.802, 8.738], [0.762, 3.812, 18.231], [9.244, 3.941, 10.184], [5.023, 3.552, 10.893], [10.433, 10.126, 8.413], [4.763, 10.136, 10.27], [8.862, 1.042, 9.754], [8.747, 8.144, 10.251], [3.064, 1.521, 9.464], [7.744, 7.477, 9.189], [9.747, 3.645, 5.234], [7.304, 3.575, 8.327], [9.928, 2.061, 5.614], [6.586, 9.243, 11.993], [8.459, 7.871, 13.044], [4.35, 5.27, 8.642], [6.373, 3.944, 7.033], [2.435, 8.278, 10.48], [0.784, 9.171, 7.401], [3.167, 4.187, 8.523], [1.046, 6.06, 11.434], [0.776, 4.491, 11.812], [6.188, 0.344, 5.504], [8.029, 0.079, 7.349], [1.421, 7.861, 8.087], [0.168, 3.387, 10.71], [2.064, 2.247, 7.275], [4.922, 0.519, 7.856], [5.763, 4.435, 13.547], [10.311, 8.581, 6.264], [8.949, 4.845, 6.015], [3.718, 6.763, 8.722], [4.49, 8.514, 14.597], [8.459, 1.536, 12.494], [8.493, 4.537, 8.879], [4.589, 0.988, 9.396], [1.906, 10.106, 6.718], [2.13, 1.106, 6.141], [9.411, 0.937, 11.329], [5.07, 1.144, 6.356], [5.334, 5.141, 7.374], [3.024, 7.897, 11.939], [4.633, 7.862, 11.718], [5.461, 2.21, 10.016], [7.799, 5.893, 9.395], [7.746, 10.481, 5.743], [3.649, 1.097, 5.558], [9.071, 6.394, 5.51], [5.183, 4.895, 9.957], [11.008, 6.671, 18.2], [9.815, 1.931, 7.243], [0.899, 1.515, 5.143], [3.519, 3.479, 11.403], [9.45, 4.824, 7.572], [9.256, 0.728, 8.182], [8.181, 7.773, 7.67], [7.981, 8.925, 5.304], [3.454, 0.468, 14.392], [6.096, 3.867, 12.068], [8.751, 1.072, 5.026], [3.119, 9.405, 14.475], [6.278, 8.075, 9.565], [1.012, 3.236, 9.392], [2.368, 1.374, 20.055], [7.626, 9.479, 23.439], [5.842, 7.956, 18.613], [9.376, 6.895, 22.34], [5.874, 1.644, 22.337], [2.261, 2.518, 18.3], [5.874, 6.893, 22.341], [6.837, 3.692, 14.564], [7.644, 5.289, 19.687], [9.356, 6.618, 20.191], [0.595, 10.461, 19.789], [5.806, 4.068, 19.889], [2.373, 0.274, 23.808], [4.093, 8.898, 18.291], [0.629, 5.487, 21.86], [9.464, 0.934, 15.772], [0.625, 9.482, 23.439], [2.374, 6.894, 22.344], [0.622, 10.736, 21.855], [0.423, 6.648, 14.678], [2.468, 4.07, 20.022], [4.123, 10.731, 21.853], [0.625, 4.23, 23.441], [7.626, 2.757, 22.049], [2.372, 3.08, 23.865], [5.629, 1.473, 13.219], [6.205, 7.969, 13.736], [5.859, 6.635, 20.207], [2.418, 6.588, 20.048], [9.376, 8.331, 23.866], [4.062, 3.675, 17.955], [5.874, 10.772, 23.81], [7.652, 10.543, 19.781], [0.626, 8.012, 22.049], [6.047, 1.43, 20.142], [10.564, 7.241, 11.827], [9.373, 10.773, 23.814], [4.024, 10.308, 19.777], [9.376, 1.644, 22.339], [4.125, 9.48, 23.438], [9.444, 7.901, 18.325], [2.375, 8.334, 23.868], [2.289, 9.347, 20.087], [4.292, 3.837, 14.12], [7.627, 10.73, 21.854], [4.124, 8.006, 22.052], [5.888, 9.333, 20.105], [7.234, 9.353, 17.967], [7.251, 3.864, 17.939], [0.806, 10.695, 16.464], [0.624, 2.764, 22.046], [7.809, 10.402, 16.308], [7.313, 6.967, 15.244], [7.626, 8.007, 22.05], [9.372, 5.522, 23.811], [4.748, 1.855, 14.752], [9.255, 4.153, 19.77], [9.355, 1.307, 20.279], [5.875, 3.08, 23.864], [4.121, 5.479, 21.858], [11.023, 5.254, 19.649], [4.484, 6.376, 18.095], [7.622, 5.48, 21.856], [4.124, 2.757, 22.05], [5.873, 5.521, 23.813], [4.124, 4.228, 23.441], [9.376, 3.081, 23.867], [2.372, 1.646, 22.336], [8.916, 5.032, 13.444], [5.875, 8.331, 23.864], [7.625, 4.228, 23.439], [2.375, 5.523, 23.82], [0.214, 3.048, 14.176], [4.036, 5.224, 19.618], [6.162, 1.405, 16.202], [9.191, 8.612, 16.368], [2.24, 8.019, 18.537], [7.059, 9.705, 14.636], [9.173, 4.674, 15.856], [1.934, 9.28, 15.563], [7.662, 6.756, 18.259], [9.159, 6.703, 14.946], [2.501, 8.918, 13.022], [9.316, 9.306, 19.76], [10.948, 1.26, 18.245], [5.922, 2.501, 18.214], [5.723, 6.032, 13.486], [7.85, 1.317, 18.153], [2.47, 6.339, 12.261], [7.056, 0.335, 12.99], [2.732, 4.251, 12.902], [2.207, 1.6, 16.521], [0.725, 9.295, 18.01], [8.921, 3.284, 14.398], [4.372, 1.204, 18.271], [9.499, 2.566, 18.658]]}, "run_times": ["melt and quench of 2 cells with the learned potential PET-MAD, 64 runs (168 atoms): 2,465 to 4,937 s each on 4 vCPUs (AMD EPYC, Intel Xeon).", "r²SCAN relaxation, 128 runs (168 atoms): 427 to 2,432 s each on 16 vCPUs (AMD EPYC, Intel Xeon).", "HSE06 single point, 4 runs (168 atoms): 837 to 1,033 s each on 16 vCPUs (AMD EPYC)."]}